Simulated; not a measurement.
{"formula": "Mo2CrGe", "space_group": "P4_2/mmc", "property": "optical response and colour of a metal", "method": {"name": "r²SCAN", "program": "dft", "known_error": "In our tests on 21 metals, its reflectance near 633 nm missed the measured one by 4 percentage points in the median, but by 19 to 28 in copper, TiN and AuAl₂, and in an earlier test by 38 in VN."}, "notes": ["The spectrum is that of independent particles, without local fields or spin–orbit coupling. The free electrons' damping isn't calculated, but taken as 0.1 eV. The transitions between bands are smeared by 0.1 eV, and their lifetimes, which would smooth peaks and dips, are left out.", "A reflectance is a flat surface's at normal incidence, and the colour is that of its mirror reflection in daylight. They and ε are means over polarisations. The film is free-standing and has that mean ε, and the sunlight is AM1.5G. The sphere is far smaller than the wavelength, and a value for a range is a mean over photon energy. The dip is the lowest clear local minimum from 390 to 750 nm, and its place is only rough.", "These are the figures of the magnetic order that is given, and can change much with that order. The plasma energy and colour can be far off if the moments are false.", "The lowest plasmon is taken as the first energy at which ε₁ rises through zero with an ε₂ under 2, or under 5 if that zero is sharp. The strongest peak of energy loss can lie far higher. Over 8 eV ε₁ often grazes zero, so the plasmon can be many eV wide, and another zero could have counted. Its energy hasn't been tested against measurement.", "The remaining notes are on the crystal's structure and ground state.", "r²SCAN puts the magnetic metals Cr, Fe and Co too low in energy beside many of their compounds, so one that has been made can seem unstable, most of all where that element is among its competing phases.", "r²SCAN can give a metal moments that are too large, or that the real one lacks, and can choose the wrong order."], "values": {"unscreened_plasma_energy_of_free_electrons_eV": 4.36, "polarisation_of_plasmon_and_onset": "none, as they are those of the mean ε", "lowest_plasmon_eV": 21.85, "interband_onset_eV": null, "reflectance_percent": {"450 nm": 54, "550 nm": 59, "633 nm": 61, "650 nm": 60}, "permittivity_at_633_nm": {"ε1": 2.5, "ε2": 33}, "dip_in_reflectance": {"wavelength_nm": 430, "reflectance_percent": 53}, "interband_ε2": {"0.5 eV": 78, "0.75 eV": 64, "1 eV": 42, "1.25 eV": 33, "1.5 eV": 31, "2 eV": 32, "3 eV": 22, "5 eV": 12}, "colour_CIELAB": {"L*": 81, "a*": 0, "b*": 5, "C*": 5}, "sunlight_absorbed_by_an_opaque_piece_percent": 39, "daylight_through_a_10_nm_film_percent": 15, "width_of_hyperbolic_range_eV": 0.0, "absorption_of_a_small_sphere_in_water_um2_per_um3": {"400 to 700 nm": 10, "700 to 1350 nm": 3.9}, "mean_interband_ε2_from_800_to_2500_nm": 47}, "structure": {"cell": {"a": 4.922, "c": 4.792}, "sites": [["Mo", "4j", 0.253, 0, 0], ["Cr", "2f", 0.5, 0.5, 0.25], ["Ge", "2c", 0, 0.5, 0]], "relaxed_in": "r²SCAN", "starting_structure": "a calculated one from the Open Quantum Materials Database"}, "ground_state": {"method": "r²SCAN", "program": "dft", "energy_above_hull_meV_per_atom": 48, "magnetic_order": "antiferromagnetic"}, "notes_on_the_results": {"notes": ["The free electrons' plasma energy is 4.36 eV (4.3 across c and 4.4 along c). The mean ε₁ first rises through zero at 1.22 eV, but with an ε₂ of 35 that is too damped to count as a plasmon. The lowest zero that is sharp, or has little loss, is the plasmon at 21.85 eV.", "The mean ε₂ of the transitions between bands is already over 1 at 0.3 eV, the lowest energy that is looked at, so no onset is given. A clear window, in which it stays under 1 just above the plasmon, is looked for only where the plasmon lies under 5 eV.", "At 633 nm, by axis, ε is −1.5 + 33i across c and 10 + 31i along c. Depending on the polarisation, it reflects 62% across c and 57% along c, a contrast of 5 points.", "The absorption of a small sphere of it in water has no strong, clear peak between 0.5 and 5 eV, but rises to 46 μm² per μm³ by 5 eV. The sphere's plasmon needs ε₁ near −3.5 and a small ε₂.", "From 1.91 eV to 2.63 eV, ε₁ is negative for one polarisation and positive for another, and that is the widest of several such stretches. But to count as hyperbolic it has to be larger in size than ε₂ in both, and no such range is 0.05 eV wide. Within that stretch it comes nearest at 2.04 eV, where ε is −2.4 + 30i across c and 9.2 + 33i along c."]}, "run_times": {"this_property": ["r²SCAN single point with independent-particle optics (8 atoms, 768 k-points, 384-point k-mesh for the optics, 125 bands, k·p interpolation between the k-points, spin-polarised): 2.7 min on 4 vCPUs (AMD EPYC)."]}}